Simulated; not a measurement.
{"formula": "Sc6Ir5Cu", "space_group": "Cmmm", "property": "optical response and colour of a metal", "method": {"name": "r²SCAN", "program": "dft", "known_error": "In our tests on 21 metals, its reflectance near 633 nm missed the measured one by 4 percentage points in the median, but by 19 to 28 in copper, TiN and AuAl₂, and in an earlier test by 38 in VN."}, "notes": ["The spectrum is that of independent particles, without local fields or spin–orbit coupling. The free electrons' damping isn't calculated, but taken as 0.1 eV. The transitions between bands are smeared by 0.1 eV, and their lifetimes, which would smooth peaks and dips, are left out.", "A reflectance is a flat surface's at normal incidence, and the colour is that of its mirror reflection in daylight. They and ε are means over polarisations. The film is free-standing and has that mean ε, and the sunlight is AM1.5G. The sphere is far smaller than the wavelength, and a value for a range is a mean over photon energy. The dip is the lowest clear local minimum from 390 to 750 nm, and its place is only rough.", "The lowest plasmon is taken as the first energy at which ε₁ rises through zero with an ε₂ under 2, or under 5 if that zero is sharp. The strongest peak of energy loss can lie far higher. Over 8 eV ε₁ often grazes zero, so the plasmon can be many eV wide, and another zero could have counted. Its energy hasn't been tested against measurement."], "values": {"unscreened_plasma_energy_of_free_electrons_eV": 3.75, "least_unscreened_plasma_energy_over_polarisations_eV": 3.24, "polarisation_of_plasmon_and_onset": "along a", "lowest_plasmon_eV": 12.89, "interband_onset_eV": null, "reflectance_percent": {"450 nm": 33, "550 nm": 51, "633 nm": 59, "650 nm": 61}, "permittivity_at_633_nm": {"ε1": -6.7, "ε2": 13}, "dip_in_reflectance": {"wavelength_nm": 400, "reflectance_percent": 29}, "interband_ε2": {"0.5 eV": 89, "0.75 eV": 76, "1 eV": 54, "1.25 eV": 34, "1.5 eV": 21, "2 eV": 12, "3 eV": 7.0, "5 eV": 17}, "plasmonic_quality_−ε1/ε2_at_633_nm": 0.53, "colour_CIELAB": {"L*": 76, "a*": 3, "b*": 20, "C*": 21}, "sunlight_absorbed_by_an_opaque_piece_percent": 39, "daylight_through_a_10_nm_film_percent": 40, "width_of_hyperbolic_range_eV": 0.0, "absorption_of_a_small_sphere_in_water_um2_per_um3": {"400 to 700 nm": 23, "700 to 1350 nm": 4.5}, "mean_interband_ε2_from_800_to_2500_nm": 53}, "structure": {"cell": {"a": 4.559, "b": 13.689, "c": 6.387}, "sites": [["Sc", "4k", 0, 0, 0.2507], ["Sc", "8n", 0, 0.3332, 0.2512], ["Ir", "2b", 0.5, 0, 0], ["Ir", "4i", 0, 0.167, 0], ["Ir", "4j", 0, 0.1654, 0.5], ["Cu", "2c", 0.5, 0, 0.5]], "relaxed_in": "r²SCAN", "starting_structure": "a calculated one from the Alexandria database"}, "ground_state": {"method": "r²SCAN", "program": "dft", "energy_above_hull_meV_per_atom": 4, "magnetic_order": "none"}, "notes_on_the_results": {"notes": ["The free electrons' plasma energy is 3.75 eV (4.1 along a, 3.9 along b and 3.2 along c). The plasmon is given for light polarised along a, where the crystal conducts best. That polarisation's ε₁ first rises through zero at 2.54 eV, but with an ε₂ of 7.4 that is too damped to count as a plasmon. The lowest zero that is sharp, or has little loss, is the plasmon at 12.89 eV.", "Up to 8 eV, the mean ε₂ of the transitions between bands has a local peak of 20 at 4.6 eV. For light polarised along a, the ε₂ of the transitions between bands is already over 1 at 0.3 eV, the lowest energy that is looked at, so no onset is given. A clear window, in which it stays under 1 just above the plasmon, is looked for only where the plasmon lies under 5 eV.", "Between 0.5 and 5 eV, a small sphere of it in water absorbs with its most prominent peak at 2.44 eV, where its cross-section for each volume is 30 μm² per μm³ and ε is −1.6 + 7.6i for the polarisation that absorbs most. The sphere's plasmon needs ε₁ near −3.5 and a small ε₂.", "From 0.58 eV to 0.69 eV, ε₁ is negative for one polarisation and positive for another, and that is the widest of several such stretches. But to count as hyperbolic it has to be larger in size than ε₂ in both, and no such range is 0.05 eV wide. Within that stretch it comes nearest at 0.64 eV, where ε is −26 + 91i along a, −17 + 83i along b and 2.7 + 82i along c."]}, "run_times": {"this_property": ["r²SCAN single point with independent-particle optics (12 atoms, 320 k-points, 80-point k-mesh for the optics, 202 bands, k·p interpolation between the k-points): 3.9 min on 4 vCPUs (Intel Xeon)."]}}